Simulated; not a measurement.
{"material": "amorphous Y₀.₆Dy₀.₄O₁.₅ on 4H-SiC", "family": "amorphous insulators on GaN and silicon carbide", "design": {"channel": "4H-SiC", "host": "Y", "guest": "Dy", "share": 0.4, "nitrogen": 0}, "what": "one periodic stack of amorphous Y₀.₆Dy₀.₄O₁.₅ and 4H-SiC(0001), with two interfaces", "formula": "Dy15Y23C120H24O69Si120", "method": "Quenched from the melt with the learned potential PET-MAD, and partly relaxed in r²SCAN (our DFT code) with the channel's inner planes held. The barriers use this stack's line-up, HSE06 edges for the channel, and dielectric-dependent PBE0 edges for the vibrating glass. The channel is two mirrored halves, whose backs are capped with hydrogen and face each other across a gap.", "check_against_measurements": {"summary": "Barriers for holes were compared with 18 photoemission values from three groups, mostly of simple oxides on GaN. A change of insulator within one group's values was 0.63 eV off, against 1.03 eV for predicting no change, but among the metal oxides alone it was hardly better than predicting no change. Barriers for electrons failed the same check (1.6 eV off, no better than no change), and oxynitrides, the interface's own dipole and the other properties are unchecked.", "properties": {"barrier for holes": {"bar": "missed, with an error in a change of 0.63 eV, where 0.5 was allowed and predicting no change gives 1.03", "least_change_taken_as_resolved": "0.65 eV"}}, "failed": {"barrier for electrons": "an error in a change of 1.63 eV, against a bar of 0.50 and 1.60 for predicting no change"}}, "known_limit": "Against 12 measured cases on GaN and SiC, ten of this method's conduction edges were within about 0.8 eV, as often high as low. MgO's was about 3 eV too low, and that of an oxide of Al and Ti 1.5 eV too high. So a change in the barrier for electrons between insulators was no better than predicting none. Where our DFT code holds a lanthanide's 4f shell in the core, it uses pslibrary's PAW files with an added f projector. That projector was set by agreement with VASP, so a repeat in VASP isn't wholly independent.", "caveats": ["The learned potential treated Dy as Y. DFT has Dy with its 4f shell in the core, so the edges leave out any 4f levels.", "By our own rule, a cell is partly crystallised if its cations' strongest Bragg peak is over half a perfect crystal's. Glassy ones have 0.15 to 0.4 of it, and some lie between.", "The hybrid's gaps of these glasses can miss those of real films by about 2 eV either way. Silica's is 9.9 eV against a measured 8.9 (Afanas'ev and Stesmans, 2000), and MgO's barriers on GaN are 2.3 eV for holes and 0.1 for electrons, against a measured 1.2 and 2.8 (Supardan and colleagues, 2019)."], "caution": "Some of these results are doubtful; see the notes after them.", "quench_ps": 13.8, "partly_crystallised": false, "strongest_bragg_peak_of_the_cations": 0.353, "barriers_ev": {"electrons": 0.81, "holes": 1.547}, "r2scan_gap_at_one_k_point_ev": 1.776, "largest_force_left_ev_angstrom": 0.2, "structure_from_learned_potential": {"lattice_angstrom": [[9.228, 5.328, 0.0], [-9.228, 5.328, 0.0], [0.0, 0.0, 47.9]], "sites_fractional": [["Si", 0.9999, 0.5008, 0.5723], ["Si", 0.1675, 0.8373, 0.573], ["Si", 0.0068, 0.0071, 0.5721], ["Si", 0.1682, 0.3389, 0.572], ["Si", 0.3307, 0.6689, 0.5739], ["Si", 0.3343, 0.1711, 0.5722], ["Si", 0.5059, 0.5017, 0.573], ["Si", 0.663, 0.8343, 0.5736], ["Si", 0.499, 0.0016, 0.5737], ["Si", 0.6693, 0.334, 0.573], ["Si", 0.8389, 0.6783, 0.5728], ["Si", 0.8346, 0.169, 0.5697], ["C", 0.1662, 0.6684, 0.5593], ["C", 0.3339, 0.003, 0.5593], ["C", 0.1694, 0.1725, 0.5584], ["C", 0.3378, 0.5049, 0.5598], ["C", 0.498, 0.8345, 0.5599], ["C", 0.5037, 0.3351, 0.5591], ["C", 0.6688, 0.671, 0.5593], ["C", 0.8336, 0.9999, 0.5596], ["C", 0.6665, 0.1679, 0.5589], ["C", 0.8337, 0.5045, 0.56], ["C", 0.0039, 0.8396, 0.5586], ["C", 0.0009, 0.3363, 0.5581], ["Si", 0.1668, 0.667, 0.52], ["Si", 0.3333, 0.0003, 0.5201], ["Si", 0.1672, 0.1675, 0.5195], ["Si", 0.3345, 0.5013, 0.5202], ["Si", 0.4992, 0.8331, 0.5203], ["Si", 0.5007, 0.3336, 0.5199], ["Si", 0.6669, 0.6674, 0.52], ["Si", 0.8331, 0.9996, 0.5198], ["Si", 0.6664, 0.1668, 0.5196], ["Si", 0.8331, 0.5009, 0.5202], ["Si", 0.0008, 0.8343, 0.5197], ["Si", 1.0, 0.3336, 0.5192], ["C", 0.1667, 0.5, 0.5065], ["C", 0.3333, 0.8333, 0.5065], ["C", 0.1667, 1.0, 0.5065], ["C", 0.3333, 0.3333, 0.5065], ["C", 0.5, 0.6667, 0.5065], ["C", 0.5, 0.1667, 0.5065], ["C", 0.6667, 0.5, 0.5065], ["C", 0.8333, 0.8333, 0.5065], ["C", 0.6667, 1.0, 0.5065], ["C", 0.8333, 0.3333, 0.5065], ["C", 0.0, 0.6667, 0.5065], ["C", 0.0, 0.1667, 0.5065], ["Si", 0.1667, 0.5, 0.467], ["Si", 0.3333, 0.8333, 0.467], ["Si", 0.1667, 1.0, 0.467], ["Si", 0.3333, 0.3333, 0.467], ["Si", 0.5, 0.6667, 0.467], ["Si", 0.5, 0.1667, 0.467], ["Si", 0.6667, 0.5, 0.467], ["Si", 0.8333, 0.8333, 0.467], ["Si", 0.6667, 1.0, 0.467], ["Si", 0.8333, 0.3333, 0.467], ["Si", 0.0, 0.6667, 0.467], ["Si", 0.0, 0.1667, 0.467], ["C", 0.1667, 0.6667, 0.4538], ["C", 0.3333, 0.0, 0.4538], ["C", 0.1667, 0.1667, 0.4538], ["C", 0.3333, 0.5, 0.4538], ["C", 0.5, 0.8333, 0.4538], ["C", 0.5, 0.3333, 0.4538], ["C", 0.6667, 0.6667, 0.4538], ["C", 0.8333, 0.0, 0.4538], ["C", 0.6667, 0.1667, 0.4538], ["C", 0.8333, 0.5, 0.4538], ["C", 0.0, 0.8333, 0.4538], ["C", 0.0, 0.3333, 0.4538], ["Si", 0.1667, 0.6667, 0.4144], ["Si", 0.3333, 0.0, 0.4144], ["Si", 0.1667, 0.1667, 0.4144], ["Si", 0.3333, 0.5, 0.4144], ["Si", 0.5, 0.8333, 0.4144], ["Si", 0.5, 0.3333, 0.4144], ["Si", 0.6667, 0.6667, 0.4144], ["Si", 0.8333, 0.0, 0.4144], ["Si", 0.6667, 0.1667, 0.4144], ["Si", 0.8333, 0.5, 0.4144], ["Si", 0.0, 0.8333, 0.4144], ["Si", 0.0, 0.3333, 0.4144], ["C", 1.0, 0.5, 0.4014], ["C", 0.1667, 0.8333, 0.4014], ["C", 0.0, 0.0, 0.4014], ["C", 0.1667, 0.3333, 0.4014], ["C", 0.3333, 0.6667, 0.4014], ["C", 0.3333, 0.1667, 0.4014], ["C", 0.5, 0.5, 0.4014], ["C", 0.6667, 0.8333, 0.4014], ["C", 0.5, 1.0, 0.4014], ["C", 0.6667, 0.3333, 0.4014], ["C", 0.8333, 0.6667, 0.4014], ["C", 0.8333, 0.1667, 0.4014], ["Si", 1.0, 0.5, 0.3619], ["Si", 0.1667, 0.8333, 0.3619], ["Si", 0.0, 0.0, 0.3619], ["Si", 0.1667, 0.3333, 0.3619], ["Si", 0.3333, 0.6667, 0.3619], ["Si", 0.3333, 0.1667, 0.3619], ["Si", 0.5, 0.5, 0.3619], ["Si", 0.6667, 0.8333, 0.3619], ["Si", 0.5, 1.0, 0.3619], ["Si", 0.6667, 0.3333, 0.3619], ["Si", 0.8333, 0.6667, 0.3619], ["Si", 0.8333, 0.1667, 0.3619], ["C", 0.1667, 0.6667, 0.3487], ["C", 0.3333, 0.0, 0.3487], ["C", 0.1667, 0.1667, 0.3487], ["C", 0.3333, 0.5, 0.3487], ["C", 0.5, 0.8333, 0.3487], ["C", 0.5, 0.3333, 0.3487], ["C", 0.6667, 0.6667, 0.3487], ["C", 0.8333, 0.0, 0.3487], ["C", 0.6667, 0.1667, 0.3487], ["C", 0.8333, 0.5, 0.3487], ["C", 0.0, 0.8333, 0.3487], ["C", 0.0, 0.3333, 0.3487], ["H", 0.1667, 0.6667, 0.3263], ["H", 0.3333, 0.0, 0.3263], ["H", 0.1667, 0.1667, 0.3263], ["H", 0.3333, 0.5, 0.3263], ["H", 0.5, 0.8333, 0.3263], ["H", 0.5, 0.3333, 0.3263], ["H", 0.6667, 0.6667, 0.3263], ["H", 0.8333, 0.0, 0.3263], ["H", 0.6667, 0.1667, 0.3263], ["H", 0.8333, 0.5, 0.3263], ["H", 0.0, 0.8333, 0.3263], ["H", 0.0, 0.3333, 0.3263], ["Si", 0.0093, 0.5011, 0.9998], ["Si", 0.168, 0.8375, 1.0], ["Si", 0.9942, 0.9964, 0.9992], ["Si", 0.1636, 0.3292, 0.0], ["Si", 0.3336, 0.6695, 0.0078], ["Si", 0.3324, 0.1702, 0.9993], ["Si", 0.5, 0.507, 0.9979], ["Si", 0.6684, 0.8376, 1.0], ["Si", 0.5008, 0.0068, 0.9987], ["Si", 0.663, 0.3337, 0.999], ["Si", 0.8338, 0.6639, 0.9976], ["Si", 0.8362, 0.1722, 0.9999], ["C", 0.1679, 0.6705, 0.0141], ["C", 0.3348, 0.0044, 0.0128], ["C", 0.1641, 0.1641, 0.013], ["C", 0.3321, 0.5004, 0.0129], ["C", 0.5008, 0.8378, 0.0128], ["C", 0.4987, 0.3389, 0.0121], ["C", 0.6683, 0.6689, 0.0119], ["C", 0.8321, 0.0025, 0.0134], ["C", 0.6664, 0.1693, 0.0129], ["C", 0.8364, 0.4991, 0.0115], ["C", 0.9977, 0.8312, 0.0124], ["C", 0.0028, 0.3349, 0.0139], ["Si", 0.1659, 0.6672, 0.0536], ["Si", 0.3338, 0.0015, 0.0523], ["Si", 0.1658, 0.1656, 0.0523], ["Si", 0.3331, 0.4991, 0.0532], ["Si", 0.501, 0.8352, 0.0532], ["Si", 0.5001, 0.3346, 0.0519], ["Si", 0.6677, 0.6668, 0.0518], ["Si", 0.8336, 0.0005, 0.0524], ["Si", 0.6665, 0.1675, 0.0522], ["Si", 0.8336, 0.4996, 0.0517], ["Si", 0.999, 0.8329, 0.052], ["Si", 0.9999, 0.333, 0.0527], ["C", 0.1667, 0.5, 0.0656], ["C", 0.3333, 0.8333, 0.0656], ["C", 0.1667, 1.0, 0.0656], ["C", 0.3333, 0.3333, 0.0656], ["C", 0.5, 0.6667, 0.0656], ["C", 0.5, 0.1667, 0.0656], ["C", 0.6667, 0.5, 0.0656], ["C", 0.8333, 0.8333, 0.0656], ["C", 0.6667, 1.0, 0.0656], ["C", 0.8333, 0.3333, 0.0656], ["C", 0.0, 0.6667, 0.0656], ["C", 0.0, 0.1667, 0.0656], ["Si", 0.1667, 0.5, 0.1051], ["Si", 0.3333, 0.8333, 0.1051], ["Si", 0.1667, 1.0, 0.1051], ["Si", 0.3333, 0.3333, 0.1051], ["Si", 0.5, 0.6667, 0.1051], ["Si", 0.5, 0.1667, 0.1051], ["Si", 0.6667, 0.5, 0.1051], ["Si", 0.8333, 0.8333, 0.1051], ["Si", 0.6667, 1.0, 0.1051], ["Si", 0.8333, 0.3333, 0.1051], ["Si", 0.0, 0.6667, 0.1051], ["Si", 0.0, 0.1667, 0.1051], ["C", 0.1667, 0.6667, 0.1183], ["C", 0.3333, 0.0, 0.1183], ["C", 0.1667, 0.1667, 0.1183], ["C", 0.3333, 0.5, 0.1183], ["C", 0.5, 0.8333, 0.1183], ["C", 0.5, 0.3333, 0.1183], ["C", 0.6667, 0.6667, 0.1183], ["C", 0.8333, 0.0, 0.1183], ["C", 0.6667, 0.1667, 0.1183], ["C", 0.8333, 0.5, 0.1183], ["C", 0.0, 0.8333, 0.1183], ["C", 0.0, 0.3333, 0.1183], ["Si", 0.1667, 0.6667, 0.1577], ["Si", 0.3333, 0.0, 0.1577], ["Si", 0.1667, 0.1667, 0.1577], ["Si", 0.3333, 0.5, 0.1577], ["Si", 0.5, 0.8333, 0.1577], ["Si", 0.5, 0.3333, 0.1577], ["Si", 0.6667, 0.6667, 0.1577], ["Si", 0.8333, 0.0, 0.1577], ["Si", 0.6667, 0.1667, 0.1577], ["Si", 0.8333, 0.5, 0.1577], ["Si", 0.0, 0.8333, 0.1577], ["Si", 0.0, 0.3333, 0.1577], ["C", 1.0, 0.5, 0.1707], ["C", 0.1667, 0.8333, 0.1707], ["C", 0.0, 0.0, 0.1707], ["C", 0.1667, 0.3333, 0.1707], ["C", 0.3333, 0.6667, 0.1707], ["C", 0.3333, 0.1667, 0.1707], ["C", 0.5, 0.5, 0.1707], ["C", 0.6667, 0.8333, 0.1707], ["C", 0.5, 1.0, 0.1707], ["C", 0.6667, 0.3333, 0.1707], ["C", 0.8333, 0.6667, 0.1707], ["C", 0.8333, 0.1667, 0.1707], ["Si", 1.0, 0.5, 0.2103], ["Si", 0.1667, 0.8333, 0.2103], ["Si", 0.0, 0.0, 0.2103], ["Si", 0.1667, 0.3333, 0.2103], ["Si", 0.3333, 0.6667, 0.2103], ["Si", 0.3333, 0.1667, 0.2103], ["Si", 0.5, 0.5, 0.2103], ["Si", 0.6667, 0.8333, 0.2103], ["Si", 0.5, 1.0, 0.2103], ["Si", 0.6667, 0.3333, 0.2103], ["Si", 0.8333, 0.6667, 0.2103], ["Si", 0.8333, 0.1667, 0.2103], ["C", 0.1667, 0.6667, 0.2234], ["C", 0.3333, 0.0, 0.2234], ["C", 0.1667, 0.1667, 0.2234], ["C", 0.3333, 0.5, 0.2234], ["C", 0.5, 0.8333, 0.2234], ["C", 0.5, 0.3333, 0.2234], ["C", 0.6667, 0.6667, 0.2234], ["C", 0.8333, 0.0, 0.2234], ["C", 0.6667, 0.1667, 0.2234], ["C", 0.8333, 0.5, 0.2234], ["C", 0.0, 0.8333, 0.2234], ["C", 0.0, 0.3333, 0.2234], ["H", 0.1667, 0.6667, 0.2458], ["H", 0.3333, 0.0, 0.2458], ["H", 0.1667, 0.1667, 0.2458], ["H", 0.3333, 0.5, 0.2458], ["H", 0.5, 0.8333, 0.2458], ["H", 0.5, 0.3333, 0.2458], ["H", 0.6667, 0.6667, 0.2458], ["H", 0.8333, 0.0, 0.2458], ["H", 0.6667, 0.1667, 0.2458], ["H", 0.8333, 0.5, 0.2458], ["H", 0.0, 0.8333, 0.2458], ["H", 0.0, 0.3333, 0.2458], ["O", 0.4752, 0.9255, 0.7352], ["Y", 0.1424, 0.932, 0.6921], ["Dy", 0.6872, 0.9317, 0.7539], ["Dy", 0.7278, 0.5207, 0.6358], ["O", 0.4383, 0.4741, 0.8322], ["Dy", 0.3812, 0.3906, 0.8753], ["O", 0.4896, 0.529, 0.9641], ["O", 0.9431, 0.6847, 0.7931], ["O", 0.6575, 0.1451, 0.6619], ["O", 0.7374, 0.2509, 0.9156], ["O", 0.265, 0.0402, 0.7862], ["O", 0.9797, 0.3957, 0.7965], ["O", 0.8992, 0.4792, 0.6555], ["O", 0.6742, 0.3255, 0.6076], ["Y", 0.0791, 0.5924, 0.8701], ["O", 0.164, 0.2456, 0.7911], ["O", 0.6564, 0.8317, 0.6076], ["O", 0.9472, 0.1418, 0.6505], ["Y", 0.1411, 0.6751, 0.6351], ["Y", 0.8815, 0.663, 0.7464], ["O", 0.4541, 0.7271, 0.6761], ["O", 0.4877, 0.5876, 0.907], ["O", 0.2158, 0.3206, 0.9093], ["O", 0.6956, 0.1164, 0.7786], ["Dy", 0.858, 0.4561, 0.9407], ["O", 0.7072, 0.9425, 0.7042], ["Dy", 0.4774, 0.1536, 0.6363], ["Dy", 0.1078, 0.0731, 0.7582], ["O", 0.5039, 0.2791, 0.8907], ["O", 0.93, 0.1138, 0.747], ["O", 0.9817, 0.9881, 0.9656], ["O", 0.3321, 0.1739, 0.9651], ["Dy", 0.4636, 0.6221, 0.6361], ["O", 0.8452, 0.1855, 0.9664], ["O", 0.0411, 0.5107, 0.9664], ["O", 0.2912, 0.4128, 0.663], ["Y", 0.6228, 0.0065, 0.8201], ["Y", 0.393, 0.6451, 0.8169], ["O", 0.2642, 0.7453, 0.7968], ["O", 0.9813, 0.6204, 0.9098], ["O", 0.333, 0.181, 0.606], ["Y", 0.6803, 0.7093, 0.6999], ["O", 0.1816, 0.5618, 0.7378], ["Dy", 0.1482, 0.8408, 0.8121], ["Dy", 0.8457, 0.8916, 0.6357], ["O", 0.1718, 0.3264, 0.9663], ["O", 0.2434, 0.8141, 0.6733], ["Y", 0.8198, 0.4577, 0.805], ["Y", 0.9349, 0.1077, 0.6984], ["Dy", 0.1892, 0.8059, 0.9246], ["Y", 0.5814, 0.2071, 0.7586], ["Y", 0.5174, 0.9484, 0.6895], ["O", 0.1634, 0.832, 0.6067], ["Y", 0.2659, 0.7804, 0.7526], ["Y", 0.0392, 0.2884, 0.8256], ["Dy", 0.4875, 0.7904, 0.8902], ["O", 0.6595, 0.8448, 0.9661], ["Y", 0.6919, 0.038, 0.937], ["O", 0.7793, 0.7883, 0.7431], ["Dy", 0.2894, 0.5439, 0.699], ["O", 0.1063, 0.8459, 0.7373], ["O", 0.2876, 0.117, 0.6638], ["O", 0.5714, 0.8149, 0.7916], ["O", 0.8071, 0.411, 0.7505], ["O", 0.2609, 0.1804, 0.8508], ["O", 0.8154, 0.1584, 0.8444], ["O", 0.3206, 0.6679, 0.6085], ["O", 0.4903, 0.811, 0.8471], ["O", 0.2619, 0.6579, 0.9084], ["O", 0.1625, 0.346, 0.6053], ["Dy", 0.4051, 0.3042, 0.6947], ["O", 0.0171, 0.0182, 0.6059], ["O", 0.4631, 0.5184, 0.7129], ["O", 0.8615, 0.4618, 0.8506], ["O", 0.5222, 0.501, 0.6068], ["O", 0.5206, 0.1176, 0.842], ["O", 0.5849, 0.3403, 0.7925], ["O", 0.4693, 0.9787, 0.9068], ["O", 0.1731, 0.8303, 0.9669], ["O", 0.6778, 0.6817, 0.6538], ["O", 0.9353, 0.3119, 0.7052], ["Y", 0.1462, 0.1383, 0.9383], ["O", 0.7967, 0.5875, 0.7048], ["Y", 0.7035, 0.2591, 0.8699], ["Y", 0.2922, 0.5027, 0.9354], ["O", 0.1832, 0.4864, 0.8482], ["O", 0.8218, 0.6453, 0.9633], ["O", 0.701, 0.8793, 0.9107], ["O", 0.9958, 0.4891, 0.606], ["Y", 0.3375, 0.0493, 0.8708], ["Dy", 0.3666, 0.2645, 0.8104], ["Dy", 0.677, 0.6992, 0.9366], ["O", 0.1761, 0.82, 0.8575], ["O", 0.5026, 0.0123, 0.6069], ["O", 0.6513, 0.3314, 0.9649], ["O", 0.2398, 0.0291, 0.9143], ["Y", 0.7625, 0.3715, 0.6959], ["O", 0.5084, 0.0144, 0.9647], ["Y", 0.1778, 0.2097, 0.6354], ["O", 0.5742, 0.358, 0.6632], ["Y", 0.4853, 0.1719, 0.9323], ["Y", 0.9799, 0.3498, 0.7517], ["Y", 0.8554, 0.2749, 0.6343], ["O", 0.9405, 0.9056, 0.6781], ["O", 0.8495, 0.7016, 0.6066], ["O", 0.1759, 0.1438, 0.7157], ["O", 0.5374, 0.2224, 0.715]]}, "structure_after_r2scan": {"lattice_angstrom": [[9.228, 5.328, 0.0], [-9.228, 5.328, 0.0], [0.0, 0.0, 47.9]], "sites_fractional": [["Si", 0.0015, 0.5054, 0.5739], ["Si", 0.1734, 0.8386, 0.5736], ["Si", 0.0027, 0.0, 0.5718], ["Si", 0.1748, 0.3394, 0.5728], ["Si", 0.3353, 0.6679, 0.573], ["Si", 0.3324, 0.1682, 0.5731], ["Si", 0.5057, 0.4996, 0.5722], ["Si", 0.663, 0.8338, 0.5728], ["Si", 0.5032, 0.0029, 0.5739], ["Si", 0.6694, 0.3336, 0.5718], ["Si", 0.8356, 0.6707, 0.5739], ["Si", 0.8372, 0.1677, 0.5634], ["C", 0.169, 0.6688, 0.5597], ["C", 0.3376, 0.004, 0.5597], ["C", 0.1671, 0.1693, 0.5591], ["C", 0.3389, 0.5036, 0.5592], ["C", 0.4993, 0.8356, 0.5596], ["C", 0.5017, 0.3318, 0.559], ["C", 0.6696, 0.67, 0.5595], ["C", 0.8342, 0.9987, 0.5586], ["C", 0.6691, 0.167, 0.5584], ["C", 0.8349, 0.503, 0.5598], ["C", 0.0038, 0.8343, 0.5597], ["C", 0.0045, 0.3379, 0.5599], ["Si", 0.167, 0.6676, 0.5203], ["Si", 0.3338, 0.0002, 0.5203], ["Si", 0.1674, 0.1671, 0.5199], ["Si", 0.3349, 0.5008, 0.5199], ["Si", 0.4987, 0.833, 0.5201], ["Si", 0.5001, 0.3331, 0.5199], ["Si", 0.6669, 0.6669, 0.5201], ["Si", 0.8331, 0.9986, 0.5187], ["Si", 0.6658, 0.1662, 0.5186], ["Si", 0.8338, 0.5017, 0.5202], ["Si", 0.0011, 0.833, 0.5202], ["Si", 0.0014, 0.3349, 0.519], ["C", 0.1667, 0.5, 0.5065], ["C", 0.3333, 0.8333, 0.5065], ["C", 0.1667, 1.0, 0.5065], ["C", 0.3333, 0.3333, 0.5065], ["C", 0.5, 0.6667, 0.5065], ["C", 0.5, 0.1667, 0.5065], ["C", 0.6667, 0.5, 0.5065], ["C", 0.8333, 0.8333, 0.5065], ["C", 0.6667, 1.0, 0.5065], ["C", 0.8333, 0.3333, 0.5065], ["C", 0.0, 0.6667, 0.5065], ["C", 0.0, 0.1667, 0.5065], ["Si", 0.1667, 0.5, 0.467], ["Si", 0.3333, 0.8333, 0.467], ["Si", 0.1667, 1.0, 0.467], ["Si", 0.3333, 0.3333, 0.467], ["Si", 0.5, 0.6667, 0.467], ["Si", 0.5, 0.1667, 0.467], ["Si", 0.6667, 0.5, 0.467], ["Si", 0.8333, 0.8333, 0.467], ["Si", 0.6667, 1.0, 0.467], ["Si", 0.8333, 0.3333, 0.467], ["Si", 0.0, 0.6667, 0.467], ["Si", 0.0, 0.1667, 0.467], ["C", 0.1667, 0.6667, 0.4538], ["C", 0.3333, 0.0, 0.4538], ["C", 0.1667, 0.1667, 0.4538], ["C", 0.3333, 0.5, 0.4538], ["C", 0.5, 0.8333, 0.4538], ["C", 0.5, 0.3333, 0.4538], ["C", 0.6667, 0.6667, 0.4538], ["C", 0.8333, 0.0, 0.4538], ["C", 0.6667, 0.1667, 0.4538], ["C", 0.8333, 0.5, 0.4538], ["C", 0.0, 0.8333, 0.4538], ["C", 0.0, 0.3333, 0.4538], ["Si", 0.1667, 0.6667, 0.4144], ["Si", 0.3333, 0.0, 0.4144], ["Si", 0.1667, 0.1667, 0.4144], ["Si", 0.3333, 0.5, 0.4144], ["Si", 0.5, 0.8333, 0.4144], ["Si", 0.5, 0.3333, 0.4144], ["Si", 0.6667, 0.6667, 0.4144], ["Si", 0.8333, 0.0, 0.4144], ["Si", 0.6667, 0.1667, 0.4144], ["Si", 0.8333, 0.5, 0.4144], ["Si", 0.0, 0.8333, 0.4144], ["Si", 0.0, 0.3333, 0.4144], ["C", 1.0, 0.5, 0.4014], ["C", 0.1667, 0.8333, 0.4014], ["C", 0.0, 0.0, 0.4014], ["C", 0.1667, 0.3333, 0.4014], ["C", 0.3333, 0.6667, 0.4014], ["C", 0.3333, 0.1667, 0.4014], ["C", 0.5, 0.5, 0.4014], ["C", 0.6667, 0.8333, 0.4014], ["C", 0.5, 1.0, 0.4014], ["C", 0.6667, 0.3333, 0.4014], ["C", 0.8333, 0.6667, 0.4014], ["C", 0.8333, 0.1667, 0.4014], ["Si", 1.0, 0.5, 0.3619], ["Si", 0.1667, 0.8333, 0.3619], ["Si", 0.0, 0.0, 0.3619], ["Si", 0.1667, 0.3333, 0.3619], ["Si", 0.3333, 0.6667, 0.3619], ["Si", 0.3333, 0.1667, 0.3619], ["Si", 0.5, 0.5, 0.3619], ["Si", 0.6667, 0.8333, 0.3619], ["Si", 0.5, 1.0, 0.3619], ["Si", 0.6667, 0.3333, 0.3619], ["Si", 0.8333, 0.6667, 0.3619], ["Si", 0.8333, 0.1667, 0.3619], ["C", 0.1667, 0.6667, 0.3487], ["C", 0.3333, 0.0, 0.3487], ["C", 0.1667, 0.1667, 0.3487], ["C", 0.3333, 0.5, 0.3487], ["C", 0.5, 0.8333, 0.3487], ["C", 0.5, 0.3333, 0.3487], ["C", 0.6667, 0.6667, 0.3487], ["C", 0.8333, 0.0, 0.3487], ["C", 0.6667, 0.1667, 0.3487], ["C", 0.8333, 0.5, 0.3487], ["C", 0.0, 0.8333, 0.3487], ["C", 0.0, 0.3333, 0.3487], ["H", 0.1667, 0.6667, 0.3263], ["H", 0.3333, 0.0, 0.3263], ["H", 0.1667, 0.1667, 0.3263], ["H", 0.3333, 0.5, 0.3263], ["H", 0.5, 0.8333, 0.3263], ["H", 0.5, 0.3333, 0.3263], ["H", 0.6667, 0.6667, 0.3263], ["H", 0.8333, 0.0, 0.3263], ["H", 0.6667, 0.1667, 0.3263], ["H", 0.8333, 0.5, 0.3263], ["H", 0.0, 0.8333, 0.3263], ["H", 0.0, 0.3333, 0.3263], ["Si", 0.0101, 0.5031, 0.9997], ["Si", 0.168, 0.8379, 0.0009], ["Si", 0.9917, 0.9935, 0.9994], ["Si", 0.1609, 0.3233, 0.9993], ["Si", 0.3323, 0.6667, 0.008], ["Si", 0.3317, 0.1651, 0.9992], ["Si", 0.4987, 0.5021, 0.9986], ["Si", 0.6668, 0.8308, 0.9999], ["Si", 0.5005, 0.0008, 0.9991], ["Si", 0.6595, 0.3292, 0.9987], ["Si", 0.8349, 0.6621, 0.9977], ["Si", 0.8336, 0.1704, 0.9995], ["C", 0.1678, 0.6699, 0.0144], ["C", 0.3363, 0.0024, 0.0132], ["C", 0.1634, 0.1605, 0.0128], ["C", 0.3296, 0.4966, 0.0124], ["C", 0.5006, 0.8334, 0.0131], ["C", 0.4969, 0.3348, 0.0121], ["C", 0.6677, 0.6646, 0.0123], ["C", 0.8297, 0.0004, 0.0129], ["C", 0.665, 0.1665, 0.0129], ["C", 0.8346, 0.4958, 0.0113], ["C", 0.9968, 0.8299, 0.0129], ["C", 0.0018, 0.3336, 0.0131], ["Si", 0.166, 0.6671, 0.0538], ["Si", 0.3343, 0.0014, 0.0524], ["Si", 0.1656, 0.1648, 0.0521], ["Si", 0.3325, 0.4985, 0.0531], ["Si", 0.5007, 0.8344, 0.0533], ["Si", 0.4998, 0.3337, 0.0519], ["Si", 0.6678, 0.6661, 0.0519], ["Si", 0.833, 0.0002, 0.0522], ["Si", 0.6662, 0.167, 0.0521], ["Si", 0.8332, 0.4986, 0.0516], ["Si", 0.9988, 0.8328, 0.0521], ["Si", 0.9997, 0.3326, 0.0523], ["C", 0.1667, 0.5, 0.0656], ["C", 0.3333, 0.8333, 0.0656], ["C", 0.1667, 1.0, 0.0656], ["C", 0.3333, 0.3333, 0.0656], ["C", 0.5, 0.6667, 0.0656], ["C", 0.5, 0.1667, 0.0656], ["C", 0.6667, 0.5, 0.0656], ["C", 0.8333, 0.8333, 0.0656], ["C", 0.6667, 1.0, 0.0656], ["C", 0.8333, 0.3333, 0.0656], ["C", 0.0, 0.6667, 0.0656], ["C", 0.0, 0.1667, 0.0656], ["Si", 0.1667, 0.5, 0.1051], ["Si", 0.3333, 0.8333, 0.1051], ["Si", 0.1667, 1.0, 0.1051], ["Si", 0.3333, 0.3333, 0.1051], ["Si", 0.5, 0.6667, 0.1051], ["Si", 0.5, 0.1667, 0.1051], ["Si", 0.6667, 0.5, 0.1051], ["Si", 0.8333, 0.8333, 0.1051], ["Si", 0.6667, 1.0, 0.1051], ["Si", 0.8333, 0.3333, 0.1051], ["Si", 0.0, 0.6667, 0.1051], ["Si", 0.0, 0.1667, 0.1051], ["C", 0.1667, 0.6667, 0.1183], ["C", 0.3333, 0.0, 0.1183], ["C", 0.1667, 0.1667, 0.1183], ["C", 0.3333, 0.5, 0.1183], ["C", 0.5, 0.8333, 0.1183], ["C", 0.5, 0.3333, 0.1183], ["C", 0.6667, 0.6667, 0.1183], ["C", 0.8333, 0.0, 0.1183], ["C", 0.6667, 0.1667, 0.1183], ["C", 0.8333, 0.5, 0.1183], ["C", 0.0, 0.8333, 0.1183], ["C", 0.0, 0.3333, 0.1183], ["Si", 0.1667, 0.6667, 0.1577], ["Si", 0.3333, 0.0, 0.1577], ["Si", 0.1667, 0.1667, 0.1577], ["Si", 0.3333, 0.5, 0.1577], ["Si", 0.5, 0.8333, 0.1577], ["Si", 0.5, 0.3333, 0.1577], ["Si", 0.6667, 0.6667, 0.1577], ["Si", 0.8333, 0.0, 0.1577], ["Si", 0.6667, 0.1667, 0.1577], ["Si", 0.8333, 0.5, 0.1577], ["Si", 0.0, 0.8333, 0.1577], ["Si", 0.0, 0.3333, 0.1577], ["C", 1.0, 0.5, 0.1707], ["C", 0.1667, 0.8333, 0.1707], ["C", 0.0, 0.0, 0.1707], ["C", 0.1667, 0.3333, 0.1707], ["C", 0.3333, 0.6667, 0.1707], ["C", 0.3333, 0.1667, 0.1707], ["C", 0.5, 0.5, 0.1707], ["C", 0.6667, 0.8333, 0.1707], ["C", 0.5, 1.0, 0.1707], ["C", 0.6667, 0.3333, 0.1707], ["C", 0.8333, 0.6667, 0.1707], ["C", 0.8333, 0.1667, 0.1707], ["Si", 1.0, 0.5, 0.2103], ["Si", 0.1667, 0.8333, 0.2103], ["Si", 0.0, 0.0, 0.2103], ["Si", 0.1667, 0.3333, 0.2103], ["Si", 0.3333, 0.6667, 0.2103], ["Si", 0.3333, 0.1667, 0.2103], ["Si", 0.5, 0.5, 0.2103], ["Si", 0.6667, 0.8333, 0.2103], ["Si", 0.5, 1.0, 0.2103], ["Si", 0.6667, 0.3333, 0.2103], ["Si", 0.8333, 0.6667, 0.2103], ["Si", 0.8333, 0.1667, 0.2103], ["C", 0.1667, 0.6667, 0.2234], ["C", 0.3333, 0.0, 0.2234], ["C", 0.1667, 0.1667, 0.2234], ["C", 0.3333, 0.5, 0.2234], ["C", 0.5, 0.8333, 0.2234], ["C", 0.5, 0.3333, 0.2234], ["C", 0.6667, 0.6667, 0.2234], ["C", 0.8333, 0.0, 0.2234], ["C", 0.6667, 0.1667, 0.2234], ["C", 0.8333, 0.5, 0.2234], ["C", 0.0, 0.8333, 0.2234], ["C", 0.0, 0.3333, 0.2234], ["H", 0.1667, 0.6667, 0.2458], ["H", 0.3333, 0.0, 0.2458], ["H", 0.1667, 0.1667, 0.2458], ["H", 0.3333, 0.5, 0.2458], ["H", 0.5, 0.8333, 0.2458], ["H", 0.5, 0.3333, 0.2458], ["H", 0.6667, 0.6667, 0.2458], ["H", 0.8333, 0.0, 0.2458], ["H", 0.6667, 0.1667, 0.2458], ["H", 0.8333, 0.5, 0.2458], ["H", 0.0, 0.8333, 0.2458], ["H", 0.0, 0.3333, 0.2458], ["O", 0.4383, 0.8928, 0.7341], ["Y", 0.1062, 0.8982, 0.6937], ["Dy", 0.6374, 0.8757, 0.7522], ["Dy", 0.6857, 0.4747, 0.636], ["O", 0.3722, 0.4054, 0.8299], ["Dy", 0.3662, 0.3378, 0.8742], ["O", 0.4872, 0.5162, 0.9646], ["O", 0.8722, 0.6068, 0.793], ["O", 0.593, 0.0843, 0.6661], ["O", 0.727, 0.2107, 0.9147], ["O", 0.1763, 0.9663, 0.7881], ["O", 0.9205, 0.3336, 0.7973], ["O", 0.8141, 0.3848, 0.6559], ["O", 0.6751, 0.3187, 0.6054], ["Y", 0.0052, 0.5308, 0.8672], ["O", 0.0891, 0.1771, 0.7906], ["O", 0.6638, 0.847, 0.6062], ["O", 0.8906, 0.0907, 0.6496], ["Y", 0.1715, 0.6779, 0.634], ["Y", 0.8582, 0.6092, 0.7462], ["O", 0.3198, 0.6507, 0.669], ["O", 0.4848, 0.5468, 0.905], ["O", 0.2108, 0.2774, 0.9085], ["O", 0.6434, 0.0498, 0.7787], ["Dy", 0.8441, 0.3888, 0.9424], ["O", 0.6559, 0.8766, 0.7037], ["Dy", 0.3889, 0.0725, 0.6394], ["Dy", 0.0223, 0.9917, 0.7582], ["O", 0.4727, 0.219, 0.8898], ["O", 0.8684, 0.0632, 0.745], ["O", 0.9726, 0.9834, 0.9658], ["O", 0.3316, 0.1612, 0.9647], ["Dy", 0.3952, 0.5369, 0.6369], ["O", 0.8363, 0.1872, 0.9656], ["O", 0.0454, 0.5234, 0.966], ["O", 0.236, 0.3538, 0.6647], ["Y", 0.5656, 0.9368, 0.8189], ["Y", 0.3232, 0.5765, 0.8181], ["O", 0.1963, 0.6816, 0.8007], ["O", 0.9539, 0.5519, 0.91], ["O", 0.3142, 0.1647, 0.6068], ["Y", 0.6596, 0.6659, 0.6994], ["O", 0.1486, 0.5109, 0.7418], ["Dy", 0.0714, 0.7716, 0.8126], ["Dy", 0.8135, 0.8456, 0.635], ["O", 0.1634, 0.3088, 0.9657], ["O", 0.2593, 0.8623, 0.6671], ["Y", 0.748, 0.3788, 0.8038], ["Y", 0.8916, 0.0593, 0.6975], ["Dy", 0.1433, 0.7291, 0.9306], ["Y", 0.5321, 0.1411, 0.7558], ["Y", 0.4605, 0.8815, 0.6883], ["O", 0.191, 0.8476, 0.6076], ["Y", 0.2483, 0.7274, 0.7573], ["Y", 0.9814, 0.2284, 0.8262], ["Dy", 0.4823, 0.7543, 0.8903], ["O", 0.6557, 0.8246, 0.966], ["Y", 0.6894, 0.0066, 0.9366], ["O", 0.7889, 0.7706, 0.7456], ["Dy", 0.2111, 0.4731, 0.6992], ["O", 0.0809, 0.7776, 0.7361], ["O", 0.2141, 0.0835, 0.6645], ["O", 0.476, 0.7431, 0.7853], ["O", 0.762, 0.344, 0.7492], ["O", 0.2293, 0.123, 0.8512], ["O", 0.7622, 0.0847, 0.8432], ["O", 0.333, 0.6636, 0.6076], ["O", 0.4565, 0.7415, 0.8464], ["O", 0.2817, 0.6475, 0.9165], ["O", 0.1861, 0.3541, 0.6066], ["Dy", 0.36, 0.2681, 0.6935], ["O", 0.9899, 0.9938, 0.6055], ["O", 0.4214, 0.4937, 0.7091], ["O", 0.7926, 0.3889, 0.8494], ["O", 0.5149, 0.4904, 0.6058], ["O", 0.4705, 0.0416, 0.8419], ["O", 0.5133, 0.257, 0.7903], ["O", 0.4949, 0.962, 0.9031], ["O", 0.1758, 0.8402, 0.9679], ["O", 0.6227, 0.6398, 0.6545], ["O", 0.9344, 0.2851, 0.705], ["Y", 0.144, 0.0993, 0.9379], ["O", 0.7597, 0.5334, 0.7052], ["Y", 0.6523, 0.1775, 0.8708], ["Y", 0.2978, 0.4679, 0.9344], ["O", 0.1206, 0.4333, 0.848], ["O", 0.8289, 0.6467, 0.9636], ["O", 0.697, 0.8458, 0.9105], ["O", 0.0073, 0.5085, 0.6075], ["Y", 0.2914, 0.9823, 0.8711], ["Dy", 0.2966, 0.1938, 0.8084], ["Dy", 0.6722, 0.67, 0.9371], ["O", 0.1116, 0.7611, 0.8572], ["O", 0.523, 0.0265, 0.6076], ["O", 0.6422, 0.3179, 0.9645], ["O", 0.2234, 0.9658, 0.9158], ["Y", 0.7217, 0.3143, 0.6972], ["O", 0.5108, 0.9979, 0.965], ["Y", 0.1265, 0.1729, 0.6345], ["O", 0.5054, 0.3031, 0.6593], ["Y", 0.4683, 0.1253, 0.9321], ["Y", 0.9453, 0.2959, 0.7535], ["Y", 0.7533, 0.1873, 0.634], ["O", 0.8951, 0.8513, 0.6798], ["O", 0.8325, 0.6754, 0.6083], ["O", 0.1187, 0.0848, 0.718], ["O", 0.4918, 0.1912, 0.7147]]}, "definitions": "The barrier for holes is the channel's valence edge less the insulator's, and that for electrons is the insulator's conduction edge less the channel's. By our own rule, the glass's valence edge passes over one filled level for every 20 anions, which in oxides usually puts it 0.2 to 0.7 eV under the highest, and with nitrogen can put it further. Its conduction edge passes over up to as many empty levels that are spread over fewer than ten atoms.", "notes_on_the_results": {"caveats": ["Half or more of this design's stacks partly crystallised, so its mean barriers aren't those of a wholly amorphous insulator."]}, "run_times": ["r²SCAN and HSE06 on the channel's crystal in our DFT code (8 atoms): 8 s on 16 vCPUs (Intel Xeon).", "melt, quench and vibrations of the glass with PET-MAD, 6 runs (100 atoms): 1,323 to 1,391 s each on 4 vCPUs (AMD EPYC, Intel Xeon).", "r²SCAN relaxation of the glass in our DFT code, 6 runs (100 atoms): 88 to 778 s each on 16 vCPUs (AMD EPYC, Intel Xeon).", "levels of the glass in our DFT code, once with HSE06 and twice with dielectric-dependent PBE0, 6 runs (100 atoms): 237 to 447 s each on 16 vCPUs (AMD EPYC, Intel Xeon).", "melt and quench of the insulator on the channel with PET-MAD, 10 runs (275 atoms): 742 to 2,177 s each on 16 vCPUs (AMD EPYC, Intel Xeon).", "r²SCAN relaxation of the stack in our DFT code, 10 runs (371 atoms): 262 to 1,004 s each on 16 vCPUs (AMD EPYC, Intel Xeon)."]}